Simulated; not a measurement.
{"formula": "Hg2SO4", "space_group": "P2/c", "property": "band gap", "method": {"name": "HSE06, without phonons or spin–orbit coupling, but for the values that name the coupling", "program": "dft", "known_error": "In our tests on 150 semiconductors to which it gave 1 to 4 eV, HSE06 missed the measured gap by 0.3 eV on average, and was up to about 1 eV too narrow in ionic ones."}, "notes": ["HSE06's band edges were sought on its k-mesh, at points where the ground state's bands lie at or near their edges, and where its own levels pointed to a narrower gap. So a place that symmetry doesn't fix is usually taken from those bands, and is only rough.", "The change that spin–orbit coupling makes to the gap is from HSE06 made self-consistent with it.", "Coordinates of k are in the reciprocal axes of the conventional cell."], "values": {"band_gap_eV": 3.12, "gap_type": "indirect", "valence_top_at": "zone-boundary point k = (0.5, 0.5, 0)", "conduction_bottom_at": "zone-boundary point k = (0.5, 0, 0)", "least_direct_gap_eV": 4.03, "least_direct_gap_at": "near k = (0.5, 0.08, −0.02)", "band_gap_with_spin_orbit_eV": 3.15, "least_direct_gap_with_spin_orbit_eV": 4.03}, "structure": {"cell": {"a": 6.309, "b": 4.366, "c": 8.332, "beta": 92.38}, "sites": [["Hg", "4g", 0.3089, 0.061, 0.0267], ["S", "2e", 0, 0.4402, 0.25], ["O", "4g", 0.0025, 0.2343, 0.1043], ["O", "4g", 0.1961, 0.3811, 0.7595]], "relaxed_in": "r²SCAN+rVV10", "starting_structure": "a measured one from the Crystallography Open Database"}, "ground_state": {"method": "r²SCAN+rVV10", "program": "dft", "energy_above_hull_meV_per_atom": 0, "band_gap_eV": 2.37, "band_gap_with_spin_orbit_eV": 2.4, "magnetic_order": "none"}, "run_times": {"this_property": ["HSE06 single point with band energies, 2 runs (14 atoms): 11 s (18 k-points, bands at 3 k-points) and 25 s (48 k-points, bands at 1 k-point) on 16 vCPUs (AMD EPYC).", "HSE06+SOC single point with band energies (14 atoms, 18 k-points, bands at 3 k-points): 1.7 min on 16 vCPUs (AMD EPYC).", "Together these used 37 vCPU-minutes."]}}